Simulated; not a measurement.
{"series": "CCHCH2CCCH2CH2CHO*, on the clean faces of conductors", "what_changes": "the face", "about": "These values are gathered from the members' own records, and the series may have further members that aren't given here. A pair of members is compared in the methods that have both. The methods disagree on it if two put it in opposite orders, each by more than any stated margin, and it's otherwise too close to tell if one is within that margin. Signs are counted likewise. A percentage is null where the mean size is within the margin. Agreement between methods doesn't show that they're right.", "quantities": [{"quantity": "the energy of 8 CH4(g) + H2O(g) → CCHCH2CCCH2CH2CHO* + 13 H2(g), in eV", "methods_and_checks": ["Plane-wave PAW DFT. rev-vdW-DF2 made the structures and vibrations, from starts that learned potentials proposed, and r²SCAN+rVV10, optB88-vdW and RPBE are single points on those structures. optB88-vdW is close kin to rev-vdW-DF2, so their agreement shows little, and RPBE has no dispersion, so it binds large fragments too weakly. A star marks what is adsorbed. Each fragment is alone in its cell on a clean face, where a film that grows is crowded and rough. Energies are electronic, with no zero-point energy unless they say so. Against 9 binding energies of H, O and small molecules on Ru, Rh and Ir, derived from measurements, the mean absolute error was 0.33 eV (29% of the mean size) in rev-vdW-DF2, 0.49 (43%) in r²SCAN+rVV10, 0.33 (29%) in optB88-vdW and 0.29 (25%) in RPBE. In rev-vdW-DF2, all of them were too strong. RPBE's error is mostly that of NH₃ and two alkanes, which it binds too weakly or not at all. In rev-vdW-DF2, 7 differences between them of over 0.2 eV (0.61 on average) were 25% off, and 100% had the right sign. So rev-vdW-DF2 missed our pass mark (0.2 eV and 25%, with differences under 50% off and 85% right in sign). Trends between faces are barely tested. No measured case had a halogen, a precursor or a large ligand, or was on Mo or a compound."], "members": [{"member": "Ir(211)", "rev-vdW-DF2": 6.16, "r²SCAN+rVV10": 6.77, "optB88-vdW": 6.35, "RPBE": 9.59}, {"member": "Ru(0001)", "rev-vdW-DF2": 6.34, "r²SCAN+rVV10": 7.13, "optB88-vdW": 6.46, "RPBE": 9.78}], "agreement": {"margin": 0.05, "all methods but RPBE": {"on_each_member's_sign": {"agree": 2, "disagree": 0}, "on_each_pair's_order": {"agree": 1, "disagree": 0}}, "all methods": {"on_each_member's_sign": {"agree": 2, "disagree": 0}, "on_each_pair's_order": {"agree": 1, "disagree": 0}}, "r²SCAN+rVV10 against rev-vdW-DF2": {"on_each_member's_sign": {"agree": 2, "disagree": 0}, "on_each_pair's_order": {"agree": 1, "disagree": 0}, "mean_difference": 0.7, "mean_absolute_difference_as_percent_of_the_mean_size": 11.2, "mean_absolute_difference_in_changes_between_members_as_percent_of_their_mean_size": 100.0}, "optB88-vdW against rev-vdW-DF2": {"on_each_member's_sign": {"agree": 2, "disagree": 0}, "on_each_pair's_order": {"agree": 1, "disagree": 0}, "mean_difference": 0.155, "mean_absolute_difference_as_percent_of_the_mean_size": 2.5, "mean_absolute_difference_in_changes_between_members_as_percent_of_their_mean_size": 38.9}, "RPBE against rev-vdW-DF2": {"on_each_member's_sign": {"agree": 2, "disagree": 0}, "on_each_pair's_order": {"agree": 1, "disagree": 0}, "mean_difference": 3.43, "mean_absolute_difference_as_percent_of_the_mean_size": 55.0, "mean_absolute_difference_in_changes_between_members_as_percent_of_their_mean_size": 5.6}}}]}